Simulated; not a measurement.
{"material": "Ti₃Cu₄ on SiGe(001)", "family": "metallic compounds on silicon and germanium", "design": {"semiconductor": "SiGe", "face": "(001)", "contact": "Ti3Cu4"}, "name": "Ti₃Cu₄ on SiGe(001)", "semiconductor": "SiGe", "semiconductor_face": "(001)", "contact": "Ti3Cu4", "contact_structure": "relaxed from COD 1525233", "contact_space_group": "I4/mmm", "spin": "none, so any magnetic order is left out", "terminating_element": null, "segregated_element": null, "method": "Periodic cells of alternating semiconductor and contact, each with two interfaces and its own orientation of the contact, which takes the strain. The learned potential PET-MAD chose each cell's endings and arrangement. Our DFT code then relaxed all but the semiconductor's middle in r²SCAN (PAW, 480 eV). A barrier joins r²SCAN's Fermi level to the bulk's HSE06 band edges through the electrostatic potential in that middle, with spin–orbit coupling in the valence edge. It and the interface energy are means of the cell's two interfaces. The interface energy is against the bulk semiconductor and the strained contact, whose strain energy is the learned potential's, at the chemical potentials given, which are in the middle of any range that is left free, and against the pure element for any added atoms. That with no reservoir has each cell at the potentials that favour it least, of those that the two crystals allow. A relaxation has settled once its forces are under 0.12 eV/Å and the next step promises under 0.03 eV, or once they are under 0.35 eV/Å and two steps have gained under 0.03 eV.", "check_against_measurements": {"summary": "This method failed its comparison with measurements on such contacts. Against published barriers of 12 compound contacts on Si and Ge, half of them sputtered nitrides and most with one reading, it was 0.30 eV off (root mean square). The difference between two contacts was 0.36 eV off, which is worse than the 0.26 eV of predicting none, and had the right sign in only 7 of 18 pairs that differ by 0.2 eV or more. Three of the nitrides, including the worst miss, had an amorphous layer at the interface, which the calculation lacks, but it fails without them too. SiGe and interface energies are unchecked. So these values are this method's, and aren't known to be a real contact's.", "properties": {}}, "notes": ["every interface is clean and at 0 K; the search lets the outer 3 to 4 Å of each crystal mix, which for a reactive metal can take up most or all of the contact, as that may be only 11 Å thick", "the search is short and can miss the lowest arrangement, and the barriers have no image lowering or band bending", "the k-mesh is shifted to leave out the zone's centre, so states at a band's very edge aren't sampled; a negative barrier means that the Fermi level lies in the band, and its size is rough", "VASP supplied the band edges' small steps from the k-mesh to the true extrema, and the spin–orbit shift", "SiGe is an ordered crystal, which stands for the alloy with equal parts"], "caution": "Some of these results are doubtful; see the notes after them.", "electron_barrier_eV": 0.59, "hole_barrier_eV": 0.44, "hse06_band_gap_eV": 1.03, "interface_energy_J_per_m2": -0.36, "interface_energy_with_no_reservoir_J_per_m2": -0.02, "values_are": "means over the cells", "cells_without_a_result": 0, "barrier_standard_error_eV": 0.2, "barrier_standard_error_is": "from the difference between a cell's two interfaces", "chemical_potentials_against_the_elements_eV": {"Si": 0.01, "Ge": 0.01, "Ti": -0.17, "Cu": -0.12}, "cells": [{"contact_face": "(001)", "contact_strains_percent": [-0.6, -0.6], "area_angstrom2": 76.9, "formula": "Cu32Ge44Si47Ti42", "electron_barrier_eV": 0.59, "hole_barrier_eV": 0.44, "interface_energy_J_per_m2": -0.36, "rough_electron_barriers_at_the_semiconductors_upper_and_lower_faces_from_the_field_in_its_middle_eV": [0.4, 0.79], "depth_of_the_deepest_atom_whose_bonding_differs_from_the_bulks_angstrom": 4.2, "k_mesh": [4, 4, 1], "largest_force_eV_per_angstrom": 0.094, "relaxation_settled": true, "thickest_mixed_layer_angstrom": 3.4, "contact_atoms": 74, "contact_atoms_over_3.6_angstrom_from_the_semiconductors": 34, "structure_from_the_learned_potential": {"lattice_angstrom": [[3.921, 7.841, 0.0], [-7.841, 3.921, 0.0], [-1.8, 0.927, 37.983]], "species": ["Cu", "Cu", "Cu", "Cu", "Cu", "Cu", "Cu", "Cu", "Ti", "Ti", "Ti", "Ti", "Ti", "Ti", "Ti", "Ti", "Si", "Si", "Ti", "Ti", "Ti", "Ti", "Ti", "Ti", "Si", "Ge", "Ti", "Ge", "Ge", "Ti", "Si", "Ge", "Ti", "Si", "Ge", "Si", "Si", "Si", "Si", "Si", "Si", "Ge", "Ge", "Ge", "Ge", "Ge", "Si", "Si", "Si", "Si", "Si", "Ge", "Ge", "Ge", "Ge", "Ge", "Si", "Si", "Si", "Si", "Si", "Ge", "Ge", "Ge", "Ge", "Ge", "Si", "Si", "Si", "Si", "Si", "Ge", "Ge", "Ge", "Ge", "Ge", "Si", "Si", "Si", "Si", "Si", "Ge", "Ge", "Ge", "Ge", "Ge", "Si", "Si", "Si", "Si", "Si", "Ge", "Ge", "Ge", "Ge", "Ge", "Si", "Si", "Si", "Si", "Si", "Ge", "Ge", "Ge", "Ge", "Ge", "Si", "Ti", "Si", "Ti", "Si", "Ti", "Si", "Si", "Ti", "Ti", "Si", "Ti", "Ti", "Ti", "Ti", "Ge", "Ge", "Ge", "Ge", "Ti", "Ti", "Ti", "Ti", "Ti", "Ti", "Ti", "Ti", "Cu", "Cu", "Cu", "Cu", "Cu", "Cu", "Cu", "Cu", "Cu", "Cu", "Cu", "Cu", "Cu", "Cu", "Cu", "Cu", "Ti", "Ti", "Ti", "Ti", "Ti", "Ti", "Ti", "Ti", "Cu", "Cu", "Cu", "Cu", "Cu", "Cu", "Cu", "Cu"], "cartesian_positions_angstrom": [[-6.162, 5.051, -16.605], [-1.185, 10.113, -16.581], [2.754, 8.166, -16.578], [-3.003, 6.183, -16.546], [0.04, 7.421, -16.556], [-1.956, 3.664, -16.533], [-4.13, 8.933, -16.522], [0.822, 4.294, -16.502], [0.914, 9.402, -15.247], [-3.207, 10.94, -15.242], [-0.225, 2.33, -15.219], [-5.088, 7.06, -15.16], [-4.054, 4.287, -15.216], [-2.042, 8.1, -15.051], [1.822, 6.189, -14.962], [-0.994, 5.408, -14.74], [-6.148, 5.059, -13.862], [0.268, 7.72, -13.52], [-4.014, 8.986, -13.357], [-2.246, 3.254, -13.318], [-1.289, 10.322, -13.356], [2.974, 8.346, -13.245], [0.835, 3.487, -13.071], [-3.676, 5.917, -12.922], [-1.854, 7.844, -12.414], [-1.012, 5.099, -12.046], [1.591, 6.026, -11.817], [-3.067, 10.152, -11.157], [-5.117, 7.598, -11.39], [0.472, 9.046, -11.192], [-0.904, 2.386, -11.279], [-4.061, 3.724, -11.37], [-6.452, 5.039, -11.179], [2.942, 7.86, -10.632], [-0.348, 6.685, -10.207], [-3.998, 5.85, -10.138], [-1.534, 9.718, -9.237], [-2.136, 1.934, -9.15], [1.859, 5.963, -9.207], [-5.986, 5.867, -8.879], [-2.09, 5.959, -8.818], [-5.813, 3.804, -7.676], [1.992, 7.853, -7.662], [-2.017, 7.967, -7.568], [-5.892, 7.93, -7.68], [-1.95, 3.873, -7.656], [0.002, 7.852, -6.25], [-3.902, 3.906, -6.24], [-3.969, 7.877, -6.226], [0.044, -0.033, -6.275], [0.007, 3.928, -6.259], [-3.921, 1.96, -4.852], [-3.921, 5.881, -4.852], [-3.921, 9.802, -4.852], [0.0, 1.96, -4.852], [0.0, 5.881, -4.852], [1.96, 5.881, -3.465], [-1.96, 1.96, -3.465], [-1.96, 5.881, -3.465], [-1.96, 9.802, -3.465], [-5.881, 5.881, -3.465], [1.96, 7.841, -2.079], [-1.96, 3.921, -2.079], [-1.96, 7.841, -2.079], [-5.881, 3.921, -2.079], [1.96, 3.921, -2.079], [-3.921, 7.841, -0.693], [0.0, 0.0, -0.693], [0.0, 3.921, -0.693], [0.0, 7.841, -0.693], [-3.921, 3.921, -0.693], [-3.921, 9.802, 0.693], [0.0, 1.96, 0.693], [0.0, 5.881, 0.693], [-3.921, 1.96, 0.693], [-3.921, 5.881, 0.693], [-1.96, 5.881, 2.079], [-1.96, 9.802, 2.079], [-5.881, 5.881, 2.079], [1.96, 5.881, 2.079], [-1.96, 1.96, 2.079], [-1.96, 7.841, 3.465], [-5.881, 3.921, 3.465], [1.96, 3.921, 3.465], [1.96, 7.841, 3.465], [-1.96, 3.921, 3.465], [0.0, 3.921, 4.852], [0.0, 7.841, 4.852], [-3.921, 3.921, 4.852], [-3.921, 7.841, 4.852], [0.0, 0.0, 4.852], [-0.023, 5.876, 6.226], [-3.97, 1.964, 6.228], [-3.85, 5.899, 6.252], [-3.92, 9.792, 6.255], [-0.001, 1.942, 6.258], [1.92, 5.932, 7.595], [-5.819, 5.944, 7.592], [-2.015, 1.769, 7.612], [-1.974, 9.666, 7.682], [-1.918, 6.037, 7.746], [-1.893, 3.868, 8.679], [-6.029, 3.906, 8.854], [-5.77, 7.938, 8.973], [1.306, 7.632, 9.159], [-1.246, 7.9, 9.29], [0.008, 3.306, 10.199], [-2.238, 2.019, 10.376], [0.118, 0.837, 10.43], [-5.351, 5.879, 10.502], [-4.327, 3.493, 10.592], [-2.117, 5.433, 10.734], [-3.698, 9.679, 11.274], [-0.036, 6.604, 11.608], [1.794, 4.57, 11.604], [2.305, 7.492, 11.825], [-3.5, 7.298, 11.879], [-1.205, 8.968, 11.881], [-6.426, 3.704, 12.524], [-0.212, 2.346, 12.611], [-3.637, 4.247, 12.87], [-5.404, 6.366, 13.078], [-2.765, 1.652, 13.069], [-0.99, 4.962, 13.242], [1.92, 5.975, 13.802], [-3.526, 9.164, 13.927], [-0.078, 7.412, 14.437], [-2.864, 6.448, 14.473], [-0.9, 10.201, 14.587], [2.97, 8.157, 14.638], [0.979, 3.875, 14.776], [-1.911, 3.255, 14.909], [-5.9, 4.92, 14.976], [-3.055, 10.823, 16.095], [-1.901, 8.39, 16.082], [-0.89, 5.281, 16.118], [-4.803, 7.062, 16.133], [1.001, 9.115, 16.176], [-3.709, 4.535, 16.149], [1.9, 5.999, 16.174], [-0.088, 2.048, 16.28], [-1.932, 3.284, 17.463], [2.854, 7.928, 17.392], [-5.886, 5.126, 17.475], [-0.852, 10.408, 17.316], [0.01, 7.193, 17.342], [0.957, 4.01, 17.411], [-3.958, 8.992, 17.381], [-2.72, 6.437, 17.366], [-3.792, 4.444, 18.798], [0.977, 9.14, 18.787], [-0.076, 2.101, 18.83], [-2.955, 11.024, 18.752], [-1.819, 8.343, 18.77], [-0.925, 5.222, 18.8], [1.908, 6.009, 18.788], [-4.852, 7.11, 18.809], [-1.978, 3.265, 20.171], [2.825, 7.921, 20.137], [-5.885, 5.144, 20.163], [-0.847, 10.405, 20.155], [0.062, 7.128, 20.22], [0.928, 4.012, 20.191], [-3.888, 9.07, 20.198], [-2.73, 6.454, 20.227]]}, "structure_relaxed_in_r2scan": {"lattice_angstrom": [[3.921, 7.841, 0.0], [-7.841, 3.921, 0.0], [-1.736, 0.844, 37.993]], "species": ["Cu", "Cu", "Cu", "Cu", "Cu", "Cu", "Cu", "Cu", "Ti", "Ti", "Ti", "Ti", "Ti", "Ti", "Ti", "Ti", "Si", "Si", "Ti", "Ti", "Ti", "Ti", "Ti", "Ti", "Si", "Ge", "Ti", "Ge", "Ge", "Ti", "Si", "Ge", "Ti", "Si", "Ge", "Si", "Si", "Si", "Si", "Si", "Si", "Ge", "Ge", "Ge", "Ge", "Ge", "Si", "Si", "Si", "Si", "Si", "Ge", "Ge", "Ge", "Ge", "Ge", "Si", "Si", "Si", "Si", "Si", "Ge", "Ge", "Ge", "Ge", "Ge", "Si", "Si", "Si", "Si", "Si", "Ge", "Ge", "Ge", "Ge", "Ge", "Si", "Si", "Si", "Si", "Si", "Ge", "Ge", "Ge", "Ge", "Ge", "Si", "Si", "Si", "Si", "Si", "Ge", "Ge", "Ge", "Ge", "Ge", "Si", "Si", "Si", "Si", "Si", "Ge", "Ge", "Ge", "Ge", "Ge", "Si", "Ti", "Si", "Ti", "Si", "Ti", "Si", "Si", "Ti", "Ti", "Si", "Ti", "Ti", "Ti", "Ti", "Ge", "Ge", "Ge", "Ge", "Ti", "Ti", "Ti", "Ti", "Ti", "Ti", "Ti", "Ti", "Cu", "Cu", "Cu", "Cu", "Cu", "Cu", "Cu", "Cu", "Cu", "Cu", "Cu", "Cu", "Cu", "Cu", "Cu", "Cu", "Ti", "Ti", "Ti", "Ti", "Ti", "Ti", "Ti", "Ti", "Cu", "Cu", "Cu", "Cu", "Cu", "Cu", "Cu", "Cu"], "cartesian_positions_angstrom": [[-6.09, 5.242, -16.585], [-1.197, 10.143, -16.588], [2.762, 8.221, -16.588], [-3.082, 6.264, -16.503], [-0.176, 7.432, -16.552], [-2.017, 3.619, -16.55], [-4.235, 9.144, -16.518], [0.818, 4.368, -16.546], [0.865, 9.41, -15.304], [-3.167, 11.07, -15.242], [-0.199, 2.399, -15.227], [-5.179, 7.285, -14.954], [-4.073, 4.378, -15.202], [-2.166, 8.186, -15.008], [1.768, 6.279, -14.988], [-1.033, 5.418, -14.783], [-6.171, 5.119, -13.851], [0.136, 7.734, -13.609], [-3.98, 9.398, -13.166], [-2.238, 3.184, -13.356], [-1.17, 10.307, -13.467], [2.811, 8.343, -13.411], [0.575, 3.297, -12.861], [-3.644, 5.953, -12.938], [-1.928, 7.911, -12.408], [-1.155, 5.117, -12.12], [1.374, 5.985, -11.973], [-2.338, 10.146, -11.017], [-5.147, 7.661, -11.545], [0.403, 9.003, -11.245], [-1.013, 2.007, -11.204], [-3.944, 3.749, -11.382], [-6.439, 5.029, -11.23], [3.241, 7.335, -10.987], [-0.414, 6.707, -10.278], [-4.069, 5.869, -10.175], [-1.222, 9.685, -8.935], [-2.446, 1.953, -9.038], [1.855, 6.01, -9.308], [-6.058, 5.832, -8.888], [-2.134, 5.961, -8.854], [-5.783, 3.836, -7.602], [1.945, 7.836, -7.687], [-1.988, 7.896, -7.504], [-5.88, 7.943, -7.748], [-1.978, 3.891, -7.655], [0.025, 7.822, -6.212], [-3.884, 3.928, -6.192], [-3.988, 7.877, -6.23], [0.011, -0.04, -6.282], [0.022, 3.932, -6.286], [-3.921, 1.96, -4.852], [-3.921, 5.881, -4.852], [-3.921, 9.802, -4.852], [0.0, 1.96, -4.852], [0.0, 5.881, -4.852], [1.96, 5.881, -3.465], [-1.96, 1.96, -3.465], [-1.96, 5.881, -3.465], [-1.96, 9.802, -3.465], [-5.881, 5.881, -3.465], [1.96, 7.841, -2.079], [-1.96, 3.921, -2.079], [-1.96, 7.841, -2.079], [-5.881, 3.921, -2.079], [1.96, 3.921, -2.079], [-3.921, 7.841, -0.693], [0.0, 0.0, -0.693], [0.0, 3.921, -0.693], [0.0, 7.841, -0.693], [-3.921, 3.921, -0.693], [-3.921, 9.802, 0.693], [0.0, 1.96, 0.693], [0.0, 5.881, 0.693], [-3.921, 1.96, 0.693], [-3.921, 5.881, 0.693], [-1.96, 5.881, 2.079], [-1.96, 9.802, 2.079], [-5.881, 5.881, 2.079], [1.96, 5.881, 2.079], [-1.96, 1.96, 2.079], [-1.96, 7.841, 3.465], [-5.881, 3.921, 3.465], [1.96, 3.921, 3.465], [1.96, 7.841, 3.465], [-1.96, 3.921, 3.465], [0.0, 3.921, 4.852], [0.0, 7.841, 4.852], [-3.921, 3.921, 4.852], [-3.921, 7.841, 4.852], [0.0, 0.0, 4.852], [-0.034, 5.869, 6.229], [-3.968, 1.963, 6.223], [-3.871, 5.906, 6.237], [-3.933, 9.801, 6.263], [-0.006, 1.948, 6.26], [1.901, 5.942, 7.61], [-5.821, 5.953, 7.587], [-2.014, 1.802, 7.594], [-1.978, 9.687, 7.671], [-1.943, 6.026, 7.712], [-2.083, 3.882, 8.724], [-5.94, 3.916, 8.895], [-5.797, 7.942, 8.993], [1.233, 7.698, 9.118], [-1.317, 7.888, 9.249], [0.004, 3.356, 10.275], [-2.169, 2.018, 10.386], [0.132, 0.896, 10.408], [-5.353, 5.894, 10.478], [-4.209, 3.504, 10.602], [-2.003, 5.462, 10.788], [-3.676, 9.656, 11.241], [0.032, 6.592, 11.692], [1.843, 4.553, 11.655], [2.38, 7.487, 11.775], [-3.459, 7.307, 11.85], [-1.164, 8.931, 11.848], [-6.374, 3.702, 12.427], [-0.114, 2.33, 12.657], [-3.619, 4.196, 12.939], [-5.335, 6.358, 13.08], [-2.719, 1.622, 13.036], [-0.938, 4.974, 13.335], [1.978, 6.015, 13.803], [-3.492, 9.178, 13.857], [-0.06, 7.412, 14.434], [-2.866, 6.44, 14.436], [-0.866, 10.106, 14.577], [3.024, 8.166, 14.607], [1.086, 3.912, 14.788], [-1.857, 3.182, 14.897], [-5.866, 4.847, 14.912], [-3.004, 10.774, 16.09], [-2.028, 8.354, 16.065], [-0.865, 5.268, 16.09], [-4.781, 6.962, 16.144], [1.067, 9.057, 16.166], [-3.693, 4.42, 16.102], [1.789, 6.199, 16.182], [0.048, 2.1, 16.253], [-1.865, 3.246, 17.439], [2.983, 7.994, 17.376], [-5.834, 5.042, 17.451], [-0.815, 10.287, 17.31], [-0.132, 7.265, 17.325], [1.044, 4.098, 17.396], [-4.119, 9.013, 17.317], [-2.729, 6.34, 17.336], [-3.76, 4.358, 18.775], [1.02, 9.105, 18.761], [0.041, 2.148, 18.831], [-2.934, 10.957, 18.738], [-1.948, 8.296, 18.778], [-0.893, 5.226, 18.775], [1.877, 6.117, 18.805], [-4.832, 7.086, 18.81], [-1.916, 3.227, 20.152], [2.944, 8.011, 20.142], [-5.838, 5.079, 20.166], [-0.829, 10.276, 20.118], [-0.034, 7.202, 20.21], [1.015, 4.087, 20.236], [-4.0, 9.089, 20.222], [-2.768, 6.339, 20.239]]}}], "notes_on_the_results": {"notes": ["in its cell the two crystals have mixed, so the interface isn't abrupt: the barrier there is that of the mixed layer found, and not of the contact's own crystal and face, and the interface energy includes the heat of that reaction, as far as this thin cell and short search let it go", "the search could add or remove atoms at the chemical potentials given, as if from a reservoir, and the interface energy includes what that gained; had the two crystals been their only source, with pure elements left over, the same cells would give −0.02 J/m², or less if those elements reacted in turn"]}, "run_times": ["structure search with the learned potential PET-MAD, 2 runs (165 to 224 atoms): 953 to 989 s each on 16 vCPUs (Intel Xeon).", "r²SCAN relaxation in our DFT code (165 atoms): 474 s on 16 vCPUs (AMD EPYC).", "r²SCAN single point in our DFT code (165 atoms): 887 s on 60 vCPUs (Intel Xeon)."]}